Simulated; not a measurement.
{"formula": "AgGaO2", "space_group": "R-3m", "property": "relaxed structure and ground state", "method": {"name": "vdW-DF3-opt2", "program": "VASP 6.6.1", "in_general": "The crystal is relaxed with density functional theory in VASP, a plane-wave PAW code, using vdW-DF3-opt2, a nonlocal van der Waals functional, with spin. DFT starts from a learned potential's guess (PET-MAD or PET-OMat) where that lies near the starting structure, and from the starting structure too where the guess goes far. A few collinear magnetic orders are tried wherever a moment survives, and the relaxation keeps the starting symmetry unless such an order lowers it. All this is at 0 K, for perfectly ordered crystals, without zero-point energy, spin–orbit coupling or a Hubbard U. VASP gives the energies, forces and stresses, and our own optimiser moves the atoms and the cell, with the stress corrected for the finite cutoff."}, "structure": {"cell": {"a": 3.007, "c": 18.659}, "sites": [["Ag", "3a", 0, 0, 0], ["Ga", "3b", 0, 0, 0.5], ["O", "6c", 0, 0, 0.1125]], "relaxed_in": "vdW-DF3-opt2", "starting_structure": "a calculated one from the Open Quantum Materials Database", "before_relaxation": {"space_group": "R-3m", "cell": {"a": 2.991, "c": 18.741}, "sites": [["Ag", "3a", 0, 0, 0], ["Ga", "3b", 0, 0, 0.5], ["O", "6c", 0, 0, 0.1125]]}}, "values": {"volume_Å3_per_atom": 12.17, "density_g_per_cm3": 7.15, "formation_energy_eV_per_atom": -1.366, "band_gap_eV": 0.63, "least_direct_gap_eV": 1.77, "magnetic_order": "none"}, "notes_on_the_results": {"notes": ["Relaxed AgGaO₂: space group R-3m, 4 atoms in the primitive cell, 12.17 Å³ per atom, 7.15 g/cm³", "Neighbours: Ag has 2 O at 2.10 Å (180° apart) and 6 Ag at 3.01 Å. Ga has 6 O at 2.01 Å [GaO₆ octahedron, angles 83 to 97°]. O has 3 Ga at 2.01 Å and 1 Ag at 2.10 Å. The shortest Ga–Ga distance is 3.01 Å and Ag–Ga 3.56 Å.", "Formation energy: −1.366 eV per atom, from fcc Ag (space group Fm-3m), α-Ga (space group Cmce) and O₂ molecules.", "Magnetism: no moments. No lower state came from starting with parallel or opposed spins.", "Band gap (vdW-DF3-opt2): 0.63 eV, indirect, from the zone-boundary point k = (0, 0.5, 1) to Γ. The least direct gap is 1.77 eV, at Γ. Here k is in the reciprocal axes of the conventional cell."]}, "run_times": {"this_calculation": ["VASP, vdW-DF3-opt2 single point, 4 runs: from 19 s (4 atoms, 100 k-points, spin-polarised, light settings) to 76 s (8 atoms, 128 k-points, spin-polarised, light settings) on 16 vCPUs (AMD EPYC), summing to 2.4 min.", "The learned potential PET-OMat, finite-difference Hessian to precondition DFT's relaxation (4 atoms): 12 s on 4 vCPUs (AMD EPYC).", "VASP, vdW-DF3-opt2 relaxation (4 atoms, 256 k-points, 3 steps): 67 s on 16 vCPUs (AMD EPYC).", "VASP, vdW-DF3-opt2 single point with band energies (4 atoms, 400 k-points, bands at 277 k-points): 44 s on 16 vCPUs (AMD EPYC).", "Together these used 69 vCPU-minutes."]}}